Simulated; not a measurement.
{"formula": "CaY2Zn", "space_group": "P4mm", "property": "magnetic ground state among collinear orders", "method": {"name": "r²SCAN", "program": "dft", "known_error": "On metals with no moment on V to Ni or in an f shell in our tests, it told rightly whether a magnet has a net moment or is an antiferromagnet in 4 of 7, gave moments to 7 of 18 that have no magnetic order, and made weak magnets' moments several times too large. Its competing phases and elements may have used any of our builds. Put on one zero, their energies agreed within 0.13 meV per atom in nine of ten, but about one magnetic run in fifty ended in another state."}, "notes": ["The moments are spins alone, and a site's is that within a sphere whose radius is about 0.4 of its atom's shortest bond.", "A label such as Y1 counts that element's sites, in the structure's order.", "r²SCAN can give a metal moments that are too large, or that the real one lacks, and can choose the wrong order."], "caution": "Some of these results are doubtful; see the notes after them.", "structure": {"cell": {"a": 3.611, "c": 9.139}, "sites": [["Ca", "1a", 0, 0, 0], ["Y", "1a", 0, 0, 0.3942], ["Y", "1b", 0.5, 0.5, 0.6686], ["Zn", "1b", 0.5, 0.5, 0.2127]], "relaxed_in": "r²SCAN", "starting_structure": "a calculated one from the Alexandria database"}, "values": {"magnetic_order": "antiferromagnetic", "kind_of_order_is_decided_in_this_method": false, "net_moment_μB_per_formula_unit": 0.0, "site_moments_μB": {"Y1": [0.21, -0.21], "Y2": [0.49, -0.49]}, "list_of_orders": [{"order": "the ground state's order (spins opposed in none of the Y2–Y2 pairs at 3.62 Å, none at 5.12 Å and all of the Y1–Y2 pairs at 7.07 Å)", "energy_meV_per_magnetic_atom": -3.3}, {"order": "parallel spins", "energy_meV_per_magnetic_atom": 0}, {"order": "spins opposed in half of the Y2–Y2 pairs at 3.62 Å and all at 5.12 Å (0.3 μB on only half of the Y)", "energy_meV_per_magnetic_atom": 22}]}, "ground_state": {"method": "r²SCAN", "program": "dft", "energy_above_hull_meV_per_atom": 88}, "notes_on_the_results": {"notes": ["By their coarse meshes of k-points, the list's energies can be several meV off.", "The magnetic order is undecided, since the lowest states are too close to rank with confidence. One of them has a net moment of 1.9 μB per formula unit, and the values are for another. Spins are parallel out to 8.07 Å, and opposed in all of the Y2–Y2 pairs at 9.14 Å and in all at 9.83 Å. That leaves out the Y atoms with smaller moments. The spins form alternating (001) layers, 9.1 Å apart.", "This is the lowest state found from 11 collinear starts. The list's distances and energies, per magnetic atom, are from rougher runs with fewer k-points, on the structure to which parallel spins first relaxed. With the two compared states relaxed and with the full k-points, this state lies 1.0 meV per magnetic atom below parallel spins. The list leaves out further states, from +40 up. The atoms that count as magnetic here are half of the Y."]}}